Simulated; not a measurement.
{"formula": "C17H20ClN", "space_group": "P2_1", "property": "effective masses", "method": {"name": "r²SCAN+rVV10 without spin–orbit coupling or phonons, as the bare bands' conductivity masses, averaged over each edge's carriers at 300 K", "program": "The DFT code and BoltzTraP2 26.3.1"}, "notes": ["A carrier's mass is the harmonic mean over directions.", "The distance to the next band is the least at one k-point, among the states within 0.1 eV of the edge.", "A density-of-states mass gives the effective density of states at 300 K, and can lie under the conductivity mass where a band isn't parabolic.", "Values are capped at 50 mₑ. A heavier mass is only rough, and the interpolation's noise can make it far too light.", "Coordinates of k are in the reciprocal axes of the conventional cell.", "The remaining notes are on the crystal's structure and ground state.", "In a crystal of molecules, the gap in r²SCAN+rVV10 was typically 35 to 45% narrower than by G₀W₀ in our tests."], "values": {"electron_mass_mₑ": 4.0, "electron_masses_by_direction_mₑ": {"along b": 3.1, "at 13° from the normal to the ab plane": 3.2, "at 13° from a": 8.5}, "electron_density_of_states_mass_mₑ": 5.4, "effective_density_of_conduction_states_at_300_K_per_cm3": 3.1e+20, "conduction_bottom_at": "near k = (0.5, 0.25, 0)", "distance_to_the_next_conduction_band_eV": 0.0, "hole_mass_mₑ": "over 50", "hole_masses_by_direction_mₑ": {"at 8° from [101]": "over 50", "along b": "over 50", "at 5° from [10−1]": "over 50"}, "hole_density_of_states_mass_mₑ": 22, "effective_density_of_valence_states_at_300_K_per_cm3": 2.6e+21, "valence_top_at": "zone-boundary point k = (0.5, 0, 0)", "distance_to_the_next_valence_band_eV": 0.0}, "structure": {"cell": {"a": 9.469, "b": 7.043, "c": 11.817, "beta": 111.99}, "sites": [["C", "2a", 0.0073, 0.0072, 0.3172], ["C", "2a", 0.0466, 0.6921, 0.4047], ["C", "2a", 0.0704, 0.1899, 0.29], ["C", "2a", 0.0911, 0.1016, 0.0984], ["C", "2a", 0.104, 0.8558, 0.3722], ["C", "2a", 0.1084, 0.1767, 0.618], ["C", "2a", 0.1475, 0.4898, 0.7066], ["C", "2a", 0.1948, 1, 0.0481], ["C", "2a", 0.2055, 0.3258, 0.6744], ["C", "2a", 0.2109, 0.057, 0.9408], ["C", "2a", 0.2702, 0.3237, 0.2345], ["C", "2a", 0.2762, 0.8419, 0.1105], ["C", "2a", 0.3076, 0.9581, 0.897], ["C", "2a", 0.3726, 0.7438, 0.0672], ["C", "2a", 0.3895, 0.8026, 0.9605], ["C", "2a", 0.4108, 0.312, 0.352], ["C", "2a", 0.4839, 0.6508, 0.6469], ["H", "2a", 0.0002, 0.005, 0.0981], ["H", "2a", 0.0236, 0.7874, 0.7597], ["H", "2a", 0.0348, 0.2224, 0.0397], ["H", "2a", 0.1222, 0.5762, 0.4494], ["H", "2a", 0.1357, 0.2589, 0.3771], ["H", "2a", 0.1526, 0.0487, 0.5924], ["H", "2a", 0.1479, 0.1789, 0.8904], ["H", "2a", 0.2096, 0.4586, 0.2305], ["H", "2a", 0.2249, 0.8692, 0.3908], ["H", "2a", 0.2227, 0.6065, 0.7507], ["H", "2a", 0.2639, 0.7974, 0.1942], ["H", "2a", 0.3077, 0.3224, 0.1574], ["H", "2a", 0.3268, 0.3142, 0.695], ["H", "2a", 0.3189, 0.0039, 0.8132], ["H", "2a", 0.3793, 0.3061, 0.4318], ["H", "2a", 0.3827, 0.6504, 0.5632], ["H", "2a", 0.4352, 0.6219, 0.1168], ["H", "2a", 0.4667, 0.7263, 0.9282], ["H", "2a", 0.4492, 0.6615, 0.725], ["H", "2a", 0.4552, 0.0169, 0.3462], ["N", "2a", 0.1728, 0.16, 0.2252], ["Cl", "2a", 0.5137, 0.5362, 0.3694]], "relaxed_in": "r²SCAN+rVV10", "starting_structure": "a measured one from the Crystallography Open Database"}, "ground_state": {"method": "r²SCAN+rVV10", "program": "dft", "energy_above_hull_meV_per_atom": 172, "magnetic_order": "none"}, "notes_on_the_results": {"notes": ["The valence band comes within 0.02 eV of its top at a point near k = (0.5, 0.25, 0) too.", "Holes, whose edge lies at the zone-boundary point k = (0.5, 0, 0): 140 mₑ at 8° from [101], 150 along b and 300 at 5° from [10−1], with a harmonic mean of 180. Their band comes within 0.02 eV of that edge at a point near k = (0.5, 0.25, 0), where the gap counts as direct. Their density-of-states mass, with all bands and valleys, is 22.0 mₑ. At the edge's own wavevector, the next band lies 0.03 eV lower. Among the states within 0.1 eV of the edge, that vertical distance falls to zero.", "The remaining notes are on the crystal's structure and ground state.", "Its volume ends 5% smaller than in the measured structure from which it began. The calculation leaves out thermal and zero-point expansion."], "on_the_method": {"known_error": "We have no test on crystals of molecules or on bands as narrow as its electrons' and holes', whose masses depend strongly on the functional, and whose real carriers often hop as small polarons."}}, "run_times": {"this_property": ["r²SCAN+rVV10 single point with band energies, 7 runs (78 atoms, 18 k-points): from 10 s (bands at 1 k-point) to 3.3 min (bands at 320 k-points) on 16 vCPUs, summing to 9.8 min.", "BoltzTraP2, band interpolation and Boltzmann transport (78 atoms, 8 bands, 534 irreducible k-points): 13 s on 4 vCPUs (AMD EPYC).", "Together these used 2.6 vCPU-hours."]}}